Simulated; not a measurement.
{"formula": "FePt2Al4", "space_group": "R-3m", "property": "orbital make-up of the electronic states", "method": {"name": "r²SCAN, with Löwdin's projections of the states", "program": "our DFT code", "known_error": "In our tests on 61 crystals, our DFT code and VASP agreed within 0.05 eV on a centre and 1 point on a share nine times in ten, but another choice of orbitals often changes a share by 10 to 60% of itself, and typically moves a centre by 0.1 eV, or by 0.3 for an early metal's d and 0.7 for a metal's p."}, "notes": ["Our DFT code projects the states on free atoms' orbitals, made orthogonal by Löwdin's method, and our own script averages over energy, so counts and shares are approximate.", "A shell's centre is the mean energy of the middle 80% of its filled states, over all its element's atoms, and its marks are the means around their 10% and 90% points. Its count includes its share of the bonds, so a formally empty shell has one too.", "Energies are from the Fermi level, and states are counted down to −12 eV, or −17 for Al 3p. A shell may have gaps between its marks, so its centre is a mean and needn't be a level. Weight in a distant band can pull a mark far out, and the centre too.", "Densities of states are of both spins, and are converged to about 5%, except beside narrow peaks and in dips. Those at the Fermi level are averaged over about 0.1 eV, so beside a steep edge they take in its tail.", "The rest of the states lies in shells that aren't named, such as most elements' outer s, or in no orbital, as between the atoms. Most metals' empty p shells aren't projected on, so their neighbours' counts and shares take in part of that weight.", "These states are calculated without spin–orbit coupling, which would split Pt 5d.", "The remaining notes are on the crystal's structure and ground state.", "r²SCAN puts the magnetic metals Cr, Fe and Co too low in energy beside many of their compounds, so one that has been made can seem unstable, most of all where that element is among its competing phases.", "A non-collinear magnetic order, of which none was calculated, may be lower.", "r²SCAN can give a metal moments that are too large, or that the real one lacks, and can choose the wrong order."], "caution": "The crystal's structure or ground state is in some doubt; see the notes after the results.", "structure": {"cell": {"a": 4.213, "c": 20.427}, "sites": [["Fe", "3a", 0, 0, 0], ["Pt", "6c", 0, 0, 0.252], ["Al", "6c", 0, 0, 0.1284], ["Al", "6c", 0, 0, 0.3795]], "relaxed_in": "r²SCAN", "starting_structure": "a guess, made by putting other elements into another crystal's structure, and relaxing or resizing it with learned potentials"}, "values": {"filled_shells": {"Fe 3d": {"electrons_per_atom": 6.9, "centre_eV": -2.27, "lower_mark_eV": -4.8, "upper_mark_eV": -0.6}, "Pt 5d": {"electrons_per_atom": 9.0, "centre_eV": -4.67, "lower_mark_eV": -6.4, "upper_mark_eV": -2.6}, "Al 3p": {"electrons_per_atom": 2.2, "centre_eV": -4.28, "lower_mark_eV": -8.4, "upper_mark_eV": -0.9}}, "states_at_the_fermi_level_per_eV_per_atom": 0.22, "mean_states_per_eV_per_atom_in_ranges_from_the_fermi_level": {"−1.5 to 0 eV": 0.47, "−0.3 to 0 eV": 0.25, "0 to 0.3 eV": 0.24, "0 to 1.5 eV": 0.34}, "shares_at_the_fermi_level_percent": {"Fe 3d": 36, "Al 3p": 35, "Pt 5d": 13, "the rest": 16}, "states_at_the_fermi_level_per_eV_per_atom_of_its_element": {"Fe 3d": 0.55, "Pt 5d": 0.1, "Al 3p": 0.14}}, "ground_state": {"method": "r²SCAN", "program": "our DFT code", "energy_above_hull_meV_per_atom": 3, "magnetic_order": "antiferromagnetic"}, "notes_on_the_results": {"notes": ["Within 1.5 eV of the Fermi level the density of states, per eV and atom and averaged over about 0.1 eV, is highest (0.77) at −0.90 eV. It stays above half of that from −1.28 to −0.38 eV. Within 1.5 eV of the Fermi level it is lowest (0.22) at the Fermi level.", "The remaining notes are on the crystal's structure and ground state.", "In its magnetic order, a distortion strains the crystal by up to 2.2% and shifts atoms by up to 0.07 Å, which is averaged out in the structure that is given."]}, "run_times": {"this_property": ["Our DFT code, r²SCAN single point with density of states (14 atoms, 225 k-points, 1,600-point k-mesh for the density of states, spin-polarised): 86 s on 16 vCPUs (AMD EPYC)."]}}